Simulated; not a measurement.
{"formula": "Pd8ZnIn2", "space_group": "C2/m", "property": "electric field gradients and quadrupole couplings", "method": {"name": "r²SCAN", "program": "our DFT code", "known_error": "In our tests on 74 crystals, 83 quadrupole couplings of various elements lay typically 10% from the measured ones, and within 25% four times in five, though small ones can be far off."}, "notes": ["The gradients are for atoms at rest. Vzz is the tensor's principal value of largest size. A coupling is the size of eQVzz/h, for the isotope's tabulated quadrupole moment Q (Stone, IAEA, INDC(NDS)-0833, 2021). A site's number counts its element's sites in the structure's order.", "Spin–orbit coupling is left out, which can move the gradients at and beside In. In our tests it moved some heavy elements' by next to nothing, and Bi's in Bi₂Se₃ by over half."], "caution": "Some of these results are doubtful; see the notes after them.", "structure": {"cell": {"a": 14.017, "b": 4.119, "c": 6.224, "beta": 106.62}, "sites": [["Pd", "4i", 0.0926, 0, 0.4475], ["Pd", "4i", 0.1715, 0, 0.9116], ["Pd", "4i", 0.3575, 0, 0.8111], ["Pd", "4i", 0.4627, 0, 0.2684], ["Zn", "2a", 0, 0, 0], ["In", "4i", 0.281, 0, 0.3417]], "relaxed_in": "r²SCAN", "starting_structure": "a calculated one from the Alexandria database"}, "values": {"sites": {"Pd1": {"Vzz_1e21_V_per_m2": 3.37, "asymmetry": 0.18, "isotope": "105Pd", "quadrupole_coupling_size_MHz": 53.7, "highest_NQR_line_MHz": 16.0}, "Pd2": {"Vzz_1e21_V_per_m2": 1.93, "asymmetry": 0.05, "isotope": "105Pd", "quadrupole_coupling_size_MHz": 30.8, "highest_NQR_line_MHz": 9.24}, "Pd3": {"Vzz_1e21_V_per_m2": -4.58, "asymmetry": 0.89, "isotope": "105Pd", "quadrupole_coupling_size_MHz": 73.0, "highest_NQR_line_MHz": 19.7}, "Pd4": {"Vzz_1e21_V_per_m2": 2.98, "asymmetry": 0.43, "isotope": "105Pd", "quadrupole_coupling_size_MHz": 47.5, "highest_NQR_line_MHz": 13.8}, "Zn": {"Vzz_1e21_V_per_m2": -1.57, "asymmetry": 0.8, "isotope": "67Zn", "quadrupole_coupling_size_MHz": 4.64, "highest_NQR_line_MHz": 1.27}, "In": {"Vzz_1e21_V_per_m2": -4.85, "asymmetry": 0.4, "Vzz_axis": "at 28° to its shortest bond (to Pd)", "isotope": "115In", "quadrupole_coupling_size_MHz": 90.5, "highest_NQR_line_MHz": 14.9}}}, "ground_state": {"method": "r²SCAN", "program": "our DFT code", "energy_above_hull_meV_per_atom": 65, "magnetic_order": "none"}, "notes_on_the_results": {"notes": ["By Löwdin's projections, In's p orbital along the axis of Vzz holds 0.75 electrons, and the two across it 0.68 each on average. These counts move charge from anions to cations, so they compare only between sites with like neighbours, and to about 0.03 electron. In our tests an imbalance of under 0.2 electron followed the gradient poorly.", "The gradient at Pd1, Pd2, Pd3 and Pd4 is what is left of large parts that cancel. In our repeats of gradients over 0.3 × 10²¹ V/m² that passed our other checks, our DFT code's and VASP's sizes differed by over a quarter at 3 of 36 sites of Pd and 12 of 55 of Pt.", "At Pd1, Pd2, Pd3, Pd4 and Zn, a coarser mesh of k-points may change the gradient by up to a quarter, or by 0.04 × 10²¹ V/m² where it is small.", "Where the asymmetry is near 1, Vzz's sign and axis say little."]}, "run_times": {"this_property": ["Our DFT code, r²SCAN single point with electric field gradients, 2 runs (11 atoms): 20 s (576 k-points) and 46 s (1,250 k-points) on 16 vCPUs (Intel Xeon).", "Our DFT code, r²SCAN single point (11 atoms, 576 k-points): 46 s on 16 vCPUs (Intel Xeon).", "Together these used 30 vCPU-minutes."]}}